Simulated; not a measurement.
{"formula": "Ag2S", "space_group": "Cmcm", "property": "dielectric response", "method": {"name": "r²SCAN perturbation theory, at 0 K", "program": "dft", "known_error": "In our tests against measurements, in r²SCAN, electronic permittivities over 5, in transition metals' compounds, were typically 16% too high (12 crystals), and static ones under 20 in those compounds were 13% off (10, mostly measured at room temperature)."}, "notes": ["In our tests on crystals that have gaps under 1.5 eV and no Pb or Bi, the electronic permittivity was up to 40% off.", "The indices and the reflectance, at normal incidence, hold well below the gap and above the vibrations, and the polarisability is by Clausius and Mossotti's relation. A single permittivity is a mean over directions, and the single index and the reflectance follow from the mean electronic permittivity. The principal indices are listed lowest first, and the birefringence is their spread.", "Tensors have x along a and y in the plane of a and b, and a Born tensor is that of the atom at its site's listed position, with a row for each direction of the field. An element's sites are numbered in the structure's order.", "The listed frequencies are harmonic, at Γ and transverse, with each degenerate set given once. Stability away from Γ wasn't calculated.", "The remaining notes are on the crystal's structure and ground state.", "r²SCAN puts Cu's and Ag's filled d levels too high, so such a compound's gap is typically 0.6 to 1.1 eV too narrow, and can close."], "caution": "Some of these results are doubtful; see the notes after them.", "values": {"static_permittivity": 12.1, "electronic_permittivity": 8.25, "ionic_permittivity": 3.82, "refractive_index": 2.87, "principal_refractive_indices": [2.715, 2.887, 3.009], "birefringence": 0.294, "reflectance_below_the_gap": 0.234, "electronic_polarisability_Å3_per_formula_unit": 10.3, "static_permittivity_tensor": [[12.0, 0, 0], [0, 11.6, 0], [0, 0, 12.5]], "electronic_permittivity_tensor": [[9.05, 0, 0], [0, 8.34, 0], [0, 0, 7.37]], "born_charges_e": [{"site": "Ag1", "mean": 0.8, "tensor": [[0.55, 0, 0], [0, 0.8, -0.1], [0, -0.25, 1.04]]}, {"site": "Ag2", "mean": 1.01, "tensor": [[1.39, 0, 0], [0, 1.1, 0], [0, 0, 0.53]]}, {"site": "S", "mean": -1.81, "tensor": [[-1.94, 0, 0], [0, -1.91, 0], [0, 0, -1.57]]}], "infrared_active_frequencies_cm-1": [33, 45, 49, 66, 105, 250, 275, 287], "permittivity_that_each_adds": [0.02, 1.45, 0.01, 0.43, 0.72, 0.56, 0.36, 0.26], "other_optical_frequencies_cm-1": [35, 41, 49, 49, 220, 251, 259], "highest_polar_longitudinal_frequency_cm-1": 302}, "measured": ["Measured on Ag2S (P21/c): refractive index 3.55 (at 589 nm).", "Measured on Ag2S (P21/c): refractive index 3.55 (at 589 nm, only one index listed).", "Measured on Ag2S (P21/c): static permittivity 10 (300 K)."], "structure": {"cell": {"a": 4.761, "b": 6.962, "c": 7.379}, "sites": [["Ag", "4a", 0, 0, 0], ["Ag", "4c", 0, 0.3869, 0.25], ["S", "4c", 0, 0.775, 0.25]], "relaxed_in": "r²SCAN", "starting_structure": "a calculated one from the Materials Project"}, "ground_state": {"method": "r²SCAN", "program": "dft", "energy_above_hull_meV_per_atom": 0, "magnetic_order": "none"}, "notes_on_the_results": {"notes": ["The k-mesh may be coarse for the vibrations. It wasn't refined further, since a small error in their forces would change the static permittivity by under 4%.", "Of the 3.82 that the ions add to the mean permittivity, 1.45 comes from the vibration at 45 cm⁻¹ (kinetic energy 80% Ag and 20% S), 0.72 from that at 105 cm⁻¹ (81% Ag and 19% S) and 0.56 from that at 250 cm⁻¹ (75% S and 25% Ag). The polar vibrations' mean frequency, weighted by what each adds and taken over inverse squares, is 65 cm⁻¹.", "The lowest optical vibration's kinetic energy is 100% Ag, and the highest one's 67% S and 33% Ag.", "The structure's symmetry forbids piezoelectricity.", "The remaining notes are on the crystal's structure and ground state.", "The crystal's relaxation began in space group P2_1/c with 12 atoms in the primitive cell, and ended within 0.03 Å of the higher symmetry of space group Cmcm.", "Only estimates put some other structures of this formula higher, so one may still be lower. They rest partly on a stored DFT result in the DFT code's r²SCAN+rVV10, shifted by a fit to the scale of the DFT code's r²SCAN, and partly on a structure that a learned potential relaxed, and DFT didn't."]}, "run_times": {"this_property": ["r²SCAN DFPT Γ-point phonons, permittivity and Born charges with their ground state (6 atoms, 144 k-points, 600-point k-mesh for the density and further k-points of its own for the field's response): 44 s on 16 vCPUs (AMD EPYC)."]}}